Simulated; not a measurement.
{"fragment": "SiHN(CH3)2", "formula": "SiC2H7N", "face": "CoSi₂(111)", "about": "Part of a network of reactions for the thermal atomic layer deposition of CoSi2 on itself. The slab was cut from the crystal at rev-vdW-DF2's lattice (a = 5.349 Å), and is 10.7 Å thick, with its lowest 50% of atoms held and Si outermost. In rev-vdW-DF2 it had the lowest surface energy of 18 endings of 9 low-index faces that aren't polar, each in its smallest cell, at chemical potentials midway between those of the film's equilibria with its two neighbouring solids. In rev-vdW-DF2's tests of this slab with Cl, CO and an adatom, a finer k-mesh than the energies' moved an energy of adsorption by up to 0.02 eV (1.6%), a wider cell (where the site was the same) by 0.01 eV (1.2%), and more held layers by 0.09 eV (7.5%), where the percentages are of those energies' mean size.", "method": "Plane-wave PAW DFT. rev-vdW-DF2 made the structures and vibrations, from starts that learned potentials proposed, and r²SCAN+rVV10, optB88-vdW and RPBE are single points on those structures. optB88-vdW is close kin to rev-vdW-DF2, so their agreement shows little, and RPBE has no dispersion, so it binds large fragments too weakly. A star marks what is adsorbed. Each fragment is alone in its cell on a clean face, where a film that grows is crowded and rough. Energies are electronic, with no zero-point energy unless they say so. The slab is Co36Si72, with its lowest 54 atoms held, in a cell of 1.12 nm² by 30 Å, with a dipole correction. Its k-mesh is 2×2 shifted for structures and 3×3 shifted for energies, which are extrapolated from a Gaussian smearing of 0.2 eV. Each energy had a search for lower electronic states. rev-vdW-DF2's also tested for a magnet, and the other methods have spin only where it found one. Free molecules and solids were relaxed in rev-vdW-DF2 too, in cells and meshes of their own, and each method has one cutoff for them and the slab. Atoms count as bonded within 1.22 times the sum of their covalent radii plus 0.1 Å, and hollows of different stacking aren't told apart. Wavenumbers are with the slab held still, so by the reduced mass the stretch of a bond to one of its atoms is too low, by up to about half where that atom is much the lighter.", "search": "The learned potential PET-MAD relaxed 112 starts, which were made by docking it at random sites. It then tried 64 changes to the lowest. Another learned potential relaxed 144 more starts. DFT relaxed 5 of the proposed structures.", "known_errors": ["Against 9 binding energies of H, O and small molecules on Ru, Rh and Ir, derived from measurements, the mean absolute error was 0.33 eV (29% of the mean size) in rev-vdW-DF2, 0.49 (43%) in r²SCAN+rVV10, 0.33 (29%) in optB88-vdW and 0.29 (25%) in RPBE. In rev-vdW-DF2, all of them were too strong. RPBE's error is mostly that of NH₃ and two alkanes, which it binds too weakly or not at all. In rev-vdW-DF2, 7 differences between them of over 0.2 eV (0.61 on average) were 25% off, and 100% had the right sign. So rev-vdW-DF2 missed our pass mark (0.2 eV and 25%, with differences under 50% off and 85% right in sign). Trends between faces are barely tested. No measured case had a halogen, a precursor or a large ligand, or was on Mo or a compound.", "A random 75 early fragments were searched again, about three times as hard and from another seed. In rev-vdW-DF2 that found a state over 0.1 eV lower (3% of a mean formation energy) in 6 of them, by at most 0.8 eV. The larger ones among them had had about 50 to 65 starts on PET-MAD, where later ones have 112."], "first_starts_that_became_something_else_on_PET-MAD": {"SiN(CH3)2* + H*": 2}, "formation_energy_eV": {"reaction": "2 CH4(g) + NH3(g) + SiH4(g) → SiHN(CH3)2* + 4 H2(g)", "rev-vdW-DF2": 0.26, "r²SCAN+rVV10": 0.26, "optB88-vdW": 0.32, "RPBE": 1.66, "range": "1.40 eV, 224% of their mean size (0.06 eV without RPBE)", "signs": "agree"}, "in_rev-vdW-DF2": {"bonded": "N to 1 Si; Si to 1 Co and 3 Si", "bonds_to_the_slab_Å": {"N5–Si(s)": [2.04], "Si10–Co(s)": [2.2], "Si10–Si(s)": [2.37, 2.78, 2.81]}, "own_bonds_Å": {"C1–N5": 1.48, "N5–C6": 1.49, "N5–Si10": 1.87, "Si10–H11": 1.5}, "bader_charge_e": -0.06, "bader_charges_e": {"C1": 0.29, "N5": -1.48, "C6": 0.27, "Si10": 1.31}, "work_function_eV": {"clean": 5.15, "with_it": 4.1}, "d_band_centre_of_the_bonded_atoms_when_clean_eV": -1.26, "largest_move_of_a_slab_atom_Å": 0.14, "wavenumbers_cm-1": "83 98 143 188 211 224 252 290 304 374 422 446 549 730 872 1005 1072 1099 1143 1207 1385 1411 1415 1425 1435 1443 2095 2923 2926 2996 3001 3012 3029", "poses_and_their_eV_above_it_on_the_structures_mesh": [["N to 1 Si; Si to 1 Co and 3 Si", 0.0], ["Si to 1 Co and 2 Si", 0.09]], "structure_Å": "C1 0.00 0.00 2.79; H2 0.99 -0.48 2.90; H3 -0.67 -0.69 2.27; H4 -0.41 0.22 3.79; N5 0.14 1.26 2.02; C6 1.00 2.22 2.76; H7 2.01 1.80 2.87; H8 1.07 3.16 2.20; H9 0.56 2.42 3.75; Si10 -1.45 2.10 1.47; H11 -1.87 2.91 2.66; Si(s) 0.76 1.06 0.08; Co(s) -1.10 2.25 -0.70; Si(s) -3.06 1.02 0.12; Si(s) -1.11 4.42 -0.01"}, "run_times": ["a search for a fragment's poses with the learned potential PET-MAD (119 atoms): 800 s on 16 vCPUs (AMD EPYC).", "relaxations with a learned potential, and not DFT (119 atoms): 26 s on one shared H100.", "rev-vdW-DF2 relaxation of a slab, 6 runs (108 to 119 atoms): 32 to 396 s each on 16 vCPUs (AMD EPYC).", "rev-vdW-DF2 single point on a slab, with a search for lower electronic states, 4 runs (108 to 119 atoms): 27 to 529 s each on 16 vCPUs (AMD EPYC).", "r²SCAN+rVV10 single point on a slab, with a search for lower electronic states, 2 runs (108 to 119 atoms): 159 to 263 s each on 16 vCPUs (AMD EPYC).", "optB88-vdW single point on a slab, with a search for lower electronic states, 2 runs (108 to 119 atoms): 43 to 87 s each on 16 vCPUs (AMD EPYC).", "RPBE single point on a slab, with a search for lower electronic states, 2 runs (108 to 119 atoms): 38 to 84 s each on 16 vCPUs (AMD EPYC).", "rev-vdW-DF2 force constants of an adsorbate by finite differences in the DFT code, 2 runs (119 atoms): 748 to 986 s each on 16 vCPUs (AMD EPYC)."]}